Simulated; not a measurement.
{"formula": "Bi2Te2S", "space_group": "P2_1/m", "property": "Seebeck coefficient against doping and temperature", "of": {"carriers": "holes"}, "method": {"name": "Boltzmann equation at a constant relaxation time, on HSE06's bands with spin–orbit coupling, as our own script fitted them to its levels and r²SCAN's", "program": "The DFT code and BoltzTraP2 26.3.1", "known_error": "In our tests on five undoped semimetals at 300 K, it had the wrong sign in two, and missed the measured coefficients by 8 to 79 μV/K, while it gave another, Fe₂VAl, a false gap of about 1 eV. In later tests with the DFT code on ScAs and WSi₂, whose bands overlap by over 1 eV, it had the right signs, and missed their small coefficients by up to 7 μV/K. In our tests on 16 doped crystals with gaps under 1 eV in r²SCAN, it missed 66 measured coefficients by 20 μV/K in the median, and nine in ten by under 70. Our checks add no k-points between the lines that a note describes, so a value can occasionally be off by several times what they show, above all where many bands cross near an edge, as in a supercell."}, "notes": ["The undoped values hang on the gap, and the coefficient above all on the assumption that electrons and holes have the same relaxation time.", "Each mass is that of one parabolic band with as many holes and the same conductivity or Seebeck coefficient. Those are of the holes alone, and count the undoped crystal's own among them.", "The values without an axis are for grains of all orientations side by side. In so low a symmetry the axes are the conductivity's principal ones, which are found anew at each doping and temperature.", "While one sign of carrier conducts, the coefficient depends on how the relaxation time changes with energy, and not on its length. The second set of values has scattering in proportion to the density of states, which in doped crystals missed measurements by more, nearly always falling short, and sometimes had the wrong sign.", "The highest power factor is sought among the dopings of 10¹⁷ to 10²¹ per cm³ that give the coefficient the carriers' own sign, and leave the Fermi level within 0.5 eV of the gap.", "Doping only moves the Fermi level in the static crystal's bands, which is crude at 10²¹ per cm³. Phonon drag and polarons are left out, and whether the crystal can be so doped or so heated isn't calculated.", "The remaining notes are on the crystal's structure and ground state.", "The ground state's two gaps alone don't show whether spin–orbit coupling has inverted the bands.", "Without spin–orbit coupling, the gap in r²SCAN+rVV10 of a compound of Pb, Bi or Po can be far wider than the real one, as it is in PbTe and Bi₂Te₃.", "With spin–orbit coupling a gap in r²SCAN+rVV10 is usually too narrow, unless the bands are inverted, so it needn't be nearer the real one than the gap without."], "caution": "Some of these results are doubtful; see the notes after them.", "values": {"net_doping_per_cm3": [1e+18, 1e+19, 1e+20, 1e+21], "seebeck_coefficient_microvolt_per_K": {"300 K": [-80, 393, 234, 55], "600 K": [-190, -127, 231, 99], "900 K": [-175, -165, -2, 128]}, "seebeck_coefficient_with_scattering_by_density_of_states_microvolt_per_K": {"300 K": [-352, 0, 171, 57], "600 K": [-176, -194, -87, 84], "900 K": [-144, -148, -161, 65]}, "seebeck_coefficient_by_axis_microvolt_per_K": {"best conducting": {"300 K": [-289, 427, 248, 54], "600 K": [-269, -249, 280, 96], "900 K": [-245, -242, -150, 126]}, "second": {"300 K": [189, 384, 202, 72], "600 K": [null, null, 164, 119], "900 K": [null, null, 210, 137]}, "third": {"300 K": [254, 354, 250, 33], "600 K": [null, null, 243, 73], "900 K": [null, null, 174, 117]}}, "conductivity_over_relaxation_time_1e18_per_ohm_m_s": {"300 K": [0.091, 0.26, 2.6, 24], "600 K": [2.0, 1.6, 2.7, 22], "900 K": [6.5, 6.2, 5.0, 20]}, "conductivity_over_relaxation_time_by_axis_1e18_per_ohm_m_s": {"best conducting": {"300 K": [0.16, 0.31, 3.2, 34], "600 K": [4.3, 3.3, 3.3, 29], "900 K": [15, 14, 8.6, 26]}, "second": {"300 K": [0.065, 0.26, 2.5, 23], "600 K": [0.98, 1.0, 2.7, 23], "900 K": [2.9, 2.9, 4.1, 22]}, "third": {"300 K": [0.048, 0.21, 2.0, 16], "600 K": [0.63, 0.63, 1.9, 13], "900 K": [1.7, 1.7, 2.2, 11]}}, "undoped_seebeck_coefficient_microvolt_per_K": {"300 K": -272, "600 K": -195, "900 K": -176}, "undoped_seebeck_coefficient_with_scattering_by_density_of_states_microvolt_per_K": {"300 K": -308, "600 K": -174, "900 K": -144}, "undoped_seebeck_coefficient_by_axis_microvolt_per_K": {"best conducting": {"300 K": -347, "600 K": -270, "900 K": -245}, "second": {"300 K": null, "600 K": null, "900 K": null}, "third": {"300 K": -45, "600 K": null, "900 K": null}}, "undoped_conductivity_over_relaxation_time_1e18_per_ohm_m_s": {"300 K": 0.14, "600 K": 2.0, "900 K": 6.6}, "undoped_conductivity_over_relaxation_time_by_axis_1e18_per_ohm_m_s": {"best conducting": {"300 K": 0.29, "600 K": 4.4, "900 K": 15}, "second": {"300 K": 0.073, "600 K": 0.99, "900 K": 2.9}, "third": {"300 K": 0.046, "600 K": 0.64, "900 K": 1.7}}, "undoped_carriers_of_each_sign_per_cm3": {"300 K": 6.1e+17, "600 K": 1.2e+19, "900 K": 4.8e+19}, "fermi_level_below_the_valence_band_top_eV": {"300 K": [-0.11, -0.05, 0.01, 0.14], "600 K": [-0.16, -0.14, -0.04, 0.13], "900 K": [-0.18, -0.17, -0.11, 0.1]}, "conductivity_mass_in_electron_masses": {"300 K": [1.1, 1.1, 1.1, 1.2], "600 K": [1.2, 1.2, 1.2, 1.3], "900 K": [1.3, 1.3, 1.3, 1.4]}, "seebeck_mass_in_electron_masses": {"300 K": [2.7, 2.7, 2.8, 1.9], "600 K": [2.3, 2.3, 2.3, 1.8], "900 K": [2.0, 2.0, 2.0, 1.7]}, "highest_power_factor_over_relaxation_time_1e10_W_per_m_K2_s": {"300 K": 18, "600 K": 28, "900 K": 33}, "doping_at_that_power_factor_per_cm3": {"300 K": 3e+20, "600 K": 4e+20, "900 K": 8e+20}, "seebeck_coefficient_at_that_power_factor_microvolt_per_K": {"300 K": 151, "600 K": 167, "900 K": 140}, "gap_of_these_bands_eV": 0.18}, "structure": {"cell": {"a": 6.237, "b": 4.355, "c": 12.187, "beta": 101.94}, "sites": [["Bi", "2e", 0.0998, 0.25, 0.1448], ["Bi", "2e", 0.2817, 0.25, 0.5925], ["Te", "2e", 0.6317, 0.25, 0.2312], ["Te", "2e", 0.8039, 0.25, 0.6124], ["S", "2e", 0.7722, 0.25, 0.9571]], "relaxed_in": "r²SCAN+rVV10", "starting_structure": "a calculated one from the Alexandria database"}, "ground_state": {"method": "r²SCAN+rVV10", "program": "dft", "energy_above_hull_meV_per_atom": 95, "magnetic_order": "none"}, "notes_on_the_results": {"notes": ["The bands are r²SCAN's, corrected by a fit to HSE06's own levels at 36 k-points. Near the edges the fit misses a point that is left out of it by about 8 meV, on average.", "The bands have a gap of 0.18 eV. HSE06 was made self-consistent on a thin k-mesh, which can widen a narrow gap by about 0.05 eV.", "Within 0.3 eV of their top, the valence bands have maxima at Γ (one valley), at a point near k = (0.33, 0.11, −0.5) (4 valleys, 0.06 eV lower) and at a point near k = (0, 0.21, 0.5) (2 valleys, 0.23 eV lower). Here k is in the reciprocal axes of the conventional cell. Valleys with a barrier of under 15 meV between them count as one. Where two bands cross, the interpolation can make the crossing look like a valley.", "The sums count the calculated bands' states within 1.2 eV of the band edges, with BoltzTraP2's limit on the Fermi function's argument (fd._FD_XMAX) set to 60. For the second set, our script finds the mean squared velocity at each energy in bins of 0.005 meV, on up to eight randomly shifted k-meshes.", "BoltzTraP2 interpolated the bands from 4,302 k-points that symmetry leaves distinct, and misses further points near the edges by about 1 meV. The crystal's lattice planes lie up to 11.9 Å apart, so each k-point near a band edge was put on a line of 16 across the zone, at right angles to those planes. As a check, the sums were repeated with lines of half as many, and with a Fourier series that is smoother from one line to the next, and on a coarser mesh of the interpolated bands, each time with other random shifts. That changes the given tables of Seebeck coefficients and conductivities by 5% or less, with a coefficient's size taken as at least 86 μV/K and at most 500. Any that it changes by over 5%, or doesn't give, is null, as is an axis's coefficient wherever its conductivity is. So is any mass or power factor that rests on one, or itself changes by over 10%, or whose best doping isn't settled.", "The undoped crystal's own electrons and holes change the coefficient by 10 μV/K or more up to 10¹⁹ per cm³ at 300 K, up to 10²⁰ at 600 K and up to 10²⁰ at 900 K, and the second set's often at heavier doping and lower temperature too. Those values, of which some even have their sign reversed, hang on the gap, and on giving electrons and holes the same relaxation time.", "The remaining notes are on the crystal's structure and ground state.", "Started from a learned potential's guess instead, DFT relaxes the crystal into another form, with space group P2_1/m and 34.35 Å³ per atom, which is 41 meV per atom lower.", "The crystal lies 95 meV per atom above another structure of this formula, a measured one (COD 9012420) in space group R-3m."]}, "run_times": {"this_property": ["r²SCAN single point, 2 runs (10 atoms): 9 s (36 k-points) and 19 s (120 k-points) on 4 vCPUs (AMD EPYC).", "r²SCAN single point with band energies, 3 runs (10 atoms, 80 k-points): from 9 s (bands at 53 k-points) to 12 s (bands at 128 k-points) on 16 vCPUs (AMD EPYC), summing to 31 s.", "r²SCAN single point with band energies, 2 runs (10 atoms, 80 k-points, bands at 34 k-points): 17 s each on 4 vCPUs (AMD EPYC).", "r²SCAN+SOC single point with band energies, 11 runs (10 atoms, 60 k-points): from 8 s (bands at 6 k-points) to 80 s (bands at 90 k-points) on 16 vCPUs, summing to 9.7 min.", "Gaussian-process model of a hybrid's correction to the bands, 3 runs: 3 to 4 s each on 4 vCPUs (Intel Xeon), summing to 11 s.", "HSE06+SOC single point with band energies, 2 runs (10 atoms, 12 k-points, light settings): 68 s (bands at 12 k-points) and 78 s (bands at 18 k-points) on 16 vCPUs (AMD EPYC).", "r²SCAN+SOC single point with band energies, 34 runs (10 atoms, 60 k-points): from 36 s to 3.6 min (both of those: bands at 105 k-points) on 16 vCPUs (Intel Xeon), summing to 41 min.", "BoltzTraP2, band interpolation and Boltzmann transport, 3 runs (10 atoms, 9 bands, 4,302 irreducible k-points): 2.8 to 4.7 min each on 16 vCPUs (AMD EPYC), summing to 12 min.", "BoltzTraP2, band interpolation and Boltzmann transport (10 atoms, 9 bands, 2,158 irreducible k-points): 1.7 min on 4 vCPUs (Intel Xeon).", "BoltzTraP2, band interpolation and search for valleys (10 atoms, 9 bands, 727 irreducible k-points): 26 s on 4 vCPUs (Intel Xeon).", "Together these used 18 vCPU-hours."]}}